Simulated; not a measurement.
{"fragment": "Zr(CH3)I3", "formula": "ZrCH3I3", "face": "D0₂₃-ZrAl₃(110)", "about": "Part of a network of reactions for the thermal atomic layer deposition of ZrAl3 on itself. The slab was cut from the crystal at rev-vdW-DF2's lattice (a = 4.007, c = 17.296 Å), and is 8.6 Å thick, with its lowest 57% of atoms held and Al outermost. In rev-vdW-DF2 it had the lowest surface energy of 26 endings of 5 low-index faces that aren't polar, each in its smallest cell, at chemical potentials midway between those of the film's equilibria with its two neighbouring solids. In rev-vdW-DF2's tests of this slab with Cl, CO and an adatom, a finer k-mesh than the energies' moved an energy of adsorption by up to 0.03 eV (1.9%), a wider cell (where the site was the same) by 0.01 eV (0.7%), and more held layers by 0.05 eV (3.6%), where the percentages are of those energies' mean size. The film is taken to be this form of the crystal, though it may grow in another, or be amorphous.", "method": "Plane-wave PAW DFT. rev-vdW-DF2 made the structures and vibrations, from starts that learned potentials proposed, and r²SCAN+rVV10, optB88-vdW and RPBE are single points on those structures. optB88-vdW is close kin to rev-vdW-DF2, so their agreement shows little, and RPBE has no dispersion, so it binds large fragments too weakly. A star marks what is adsorbed. Each fragment is alone in its cell on a clean face, where a film that grows is crowded and rough. Energies are electronic, with no zero-point energy unless they say so. The slab is Al66Zr18, with its lowest 48 atoms held, in a cell of 1.47 nm² by 25 Å, with a dipole correction. Its k-mesh is 2×2 shifted for structures and 3×3 shifted for energies, which are extrapolated from a Gaussian smearing of 0.2 eV. Each energy had a search for lower electronic states. rev-vdW-DF2's also tested for a magnet, and the other methods have spin only where it found one. Free molecules and solids were relaxed in rev-vdW-DF2 too, in cells and meshes of their own, and each method has one cutoff for them and the slab. Atoms count as bonded within 1.22 times the sum of their covalent radii plus 0.1 Å, and hollows of different stacking aren't told apart. Wavenumbers are with the slab held still, so by the reduced mass the stretch of a bond to one of its atoms is too low, by up to about half where that atom is much the lighter.", "search": "The learned potential PET-MAD relaxed 112 starts, which were made by docking it at random sites. It then tried 96 changes to the lowest. Another learned potential relaxed 144 more starts. DFT relaxed 5 of the proposed structures.", "known_errors": ["Against 9 binding energies of H, O and small molecules on Ru, Rh and Ir, derived from measurements, the mean absolute error was 0.33 eV (29% of the mean size) in rev-vdW-DF2, 0.49 (43%) in r²SCAN+rVV10, 0.33 (29%) in optB88-vdW and 0.29 (25%) in RPBE. In rev-vdW-DF2, all of them were too strong. RPBE's error is mostly that of NH₃ and two alkanes, which it binds too weakly or not at all. In rev-vdW-DF2, 7 differences between them of over 0.2 eV (0.61 on average) were 25% off, and 100% had the right sign. So rev-vdW-DF2 missed our pass mark (0.2 eV and 25%, with differences under 50% off and 85% right in sign). Trends between faces are barely tested. No measured case had a halogen, a precursor or a large ligand, or was on Mo or a compound.", "In all 26 whole reactions that were checked against tabulated enthalpies (of metal halides, carbonyls and RuO₄), all four methods put the way from the gaseous precursor to the film too far uphill, by a mean 1.6 to 1.9 eV a molecule (47% to 57% of the mean size). Their spread doesn't show this error, and how it's shared among the steps is unknown.", "A random 75 early fragments were searched again, about three times as hard and from another seed. In rev-vdW-DF2 that found a state over 0.1 eV lower (3% of a mean formation energy) in 6 of them, by at most 0.8 eV. The larger ones among them had had about 50 to 65 starts on PET-MAD, where later ones have 112."], "first_starts_that_became_something_else_on_PET-MAD": {"Zr(CH3)I2* + I*": 2}, "formation_energy_eV": {"reaction": "Zr(solid) + CH4(g) + 3 HI(g) → Zr(CH3)I3* + 2 H2(g)", "rev-vdW-DF2": -5.83, "r²SCAN+rVV10": -6.27, "optB88-vdW": -6.01, "RPBE": -4.33, "range": "1.94 eV, 35% of their mean size (0.44 eV without RPBE)", "signs": "agree"}, "in_rev-vdW-DF2": {"bonded": "Zr to 4 Al and 1 Zr; C to 1 Al; I to 1 Al (×3)", "bonds_to_the_slab_Å": {"Zr1–Al(s)": [2.92, 3.1, 3.17, 3.2], "Zr1–Zr(s)": [3.02], "C2–Al(s)": [2.17], "I6–Al(s)": [2.82], "I7–Al(s)": [2.75], "I8–Al(s)": [2.83]}, "own_bonds_Å": {"Zr1–C2": 2.45, "C2–H3": 1.1, "Zr1–H4": 2.28, "C2–H4": 1.12, "C2–H5": 1.1, "Zr1–I6": 2.93, "Zr1–I7": 2.97, "Zr1–I8": 2.9}, "bader_charge_e": -1.27, "bader_charges_e": {"Zr1": 1.31, "C2": -0.73, "H3": 0.03, "H4": -0.03, "H5": 0.01, "I6": -0.62, "I7": -0.65, "I8": -0.61}, "work_function_eV": {"clean": 4.21, "with_it": 4.19}, "d_band_centre_of_the_bonded_atoms_when_clean_eV": 1.24, "largest_move_of_a_slab_atom_Å": 0.22, "poses_and_their_eV_above_it_on_the_structures_mesh": [["Zr to 4 Al and 1 Zr; C to 1 Al; I to 1 Al (×3)", 0.0], ["Zr to 4 Al and 1 Zr; C to 1 Al; I to 1 Al (×3)", 0.07], ["Zr to 5 Al; C to 1 Al; I to 1 Al (×3)", 0.21], ["Zr to 5 Al; C to 1 Al; I to 1 Al (×3)", 0.28]], "structure_Å": "Zr1 0.00 0.00 1.57; C2 2.40 -0.09 2.06; H3 3.12 -0.92 2.17; H4 1.78 -0.20 2.99; H5 2.94 0.86 2.18; I6 0.19 2.72 2.62; I7 -2.74 0.04 2.72; I8 0.12 -2.72 2.58; Zr(s) -0.26 0.15 -1.43; Al(s) -0.79 2.63 -0.02; Al(s) -2.73 0.66 0.03; Al(s) 2.38 -0.35 -0.10; Al(s) 0.32 -2.49 -0.24"}, "run_times": ["a search for a fragment's poses with the learned potential PET-MAD (92 atoms): 565 s on 16 vCPUs (AMD EPYC).", "relaxations with a learned potential, and not DFT (92 atoms): 30 s on one shared H100.", "rev-vdW-DF2 relaxation of a slab, 6 runs (84 to 92 atoms): 34 to 229 s each on 16 vCPUs (AMD EPYC, Intel Xeon).", "rev-vdW-DF2 single point on a slab, with a search for lower electronic states, 3 runs (84 to 92 atoms): 63 to 272 s each on 16 vCPUs (AMD EPYC, Intel Xeon).", "r²SCAN+rVV10 single point on a slab, with a search for lower electronic states, 2 runs (84 to 92 atoms): 99 to 173 s each on 16 vCPUs (AMD EPYC, Intel Xeon).", "optB88-vdW single point on a slab, with a search for lower electronic states, 2 runs (84 to 92 atoms): 56 to 59 s each on 16 vCPUs (AMD EPYC).", "RPBE single point on a slab, with a search for lower electronic states, 2 runs (84 to 92 atoms): 31 to 131 s each on 16 vCPUs (AMD EPYC, Intel Xeon).", "rev-vdW-DF2 force constants of an adsorbate by finite differences in the DFT code, 2 runs (92 atoms): 427 to 431 s each on 16 vCPUs (AMD EPYC, Intel Xeon)."]}